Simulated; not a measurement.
{"formula": "CsAtF", "space_group": "I4/mmm", "property": "spin–orbit splittings at the band edges", "method": {"name": "r²SCAN with spin–orbit coupling", "program": "dft", "known_error": "In our tests on 11 semiconductors with no atom heavier than tellurium, r²SCAN's split-off energies were typically 5% under the measured ones (in Carrier and Wei, arXiv:cond-mat/0403409), while its gaps are usually too narrow, and its spin splittings have had only one test against measurement (Sakano et al., arXiv:1205.3005)."}, "notes": ["The bands, and so the gap, were made self-consistent with spin–orbit coupling, with no atom moved.", "The crystal has an inversion, which with time reversal keeps every level twofold, so no band's spins are split.", "Coordinates of k are in the reciprocal axes of the conventional cell.", "The remaining notes are on the crystal's structure and ground state.", "Nearly all the compounds of At from which the hull is built are copies of like elements' compounds, so a missing competing phase is likelier than usual.", "Spin–orbit coupling, left out unless a result names it, is strong in At. In our r²SCAN tests it raised four astatides' formation energies by 0.2 eV per At atom, lowered KAtF₄'s by as much, and narrowed the astatides' gaps by up to 0.9 eV.", "The gap in r²SCAN+rVV10 is typically 20 to 30% too narrow, by our tests.", "With spin–orbit coupling a gap in r²SCAN+rVV10 is usually too narrow, so it needn't be nearer the real one than the gap without."], "values": {"r²SCAN_gap_without_the_coupling_eV": 1.56, "r²SCAN_gap_with_the_coupling_eV": 1.09, "valence_top_at": "zone-boundary point k = (0, 0, 1)", "conduction_bottom_at": "zone-boundary point k = (0, 0, 1)", "valence_spin_splitting_meV": 0, "valence_spin_splitting_coefficient_α_eV_Å": 0, "conduction_spin_splitting_meV": 0, "conduction_spin_splitting_coefficient_α_eV_Å": 0}, "structure": {"cell": {"a": 4.357, "c": 21.853}, "sites": [["Cs", "4e", 0, 0, 0.1795], ["At", "4e", 0, 0, 0.4332], ["F", "4e", 0, 0, 0.3116]], "relaxed_in": "r²SCAN+rVV10", "starting_structure": "a guess, made by putting other elements into another crystal's structure, with its cell estimated from like compounds, by learned potentials and a fit to DFT's volumes"}, "ground_state": {"method": "r²SCAN+rVV10", "program": "dft", "energy_above_hull_meV_per_atom": 12, "magnetic_order": "none"}, "notes_on_the_results": {"notes": ["Without the coupling, neither edge is a threefold level that lies clear of the other bands, so no split-off energy is given."]}, "run_times": {"this_property": ["r²SCAN single point, 2 runs (6 atoms): 5 s (64 k-points) and 9 s (243 k-points) on 4 vCPUs.", "r²SCAN single point with band energies, 2 runs (6 atoms, 64 k-points): 7 s (bands at 16 k-points) and 9 s (bands at 48 k-points) on 4 vCPUs (AMD EPYC).", "r²SCAN+SOC single point with band energies (6 atoms, 64 k-points, with a search for the band edges over many further k-points): 47 s on 16 vCPUs (Intel Xeon).", "Together these used 15 vCPU-minutes."]}}